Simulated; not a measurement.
{"formula": "C3H9BF3P", "space_group": "P2_1/m", "property": "refractive index and optical absorption", "method": {"name": "r²SCAN+rVV10 by independent particles, moved to HSE06's gap, without excitons, local fields, phonons or spin–orbit coupling", "program": "dft", "known_error": "In our tests on three crystals of molecules or rare-gas atoms the refractive index was 6 to 9% too high, partly because their relaxed cells are denser than the measured ones."}, "notes": ["The onsets rest on HSE06's gap, which is too narrow in such crystals, and leave out excitons, which lower a real edge and so take back much of that error, or reverse it. In our two tests, that gap lay 0.3 and 0.4 eV above the measured edge of absorption.", "Coordinates of k are in the reciprocal axes of the conventional cell.", "The remaining notes are on the crystal's structure and ground state.", "In a crystal of molecules, the gap in r²SCAN+rVV10 was typically 35 to 45% narrower than by G₀W₀ in our tests."], "values": {"refractive_index_at_long_wavelengths": 1.55, "electronic_permittivity": 2.39, "refractive_index_at_589_nm": 1.56, "birefringence_at_long_wavelengths": 0.005, "birefringence_at_589_nm": 0.005, "abbe_number": 68, "onset_of_direct_absorption_at_1_per_μm_eV": 8.22, "onset_above_band_gap_eV": 0.46, "onset_of_direct_absorption_at_10_per_μm_eV": 8.28, "direct_absorption_at_589_nm_per_μm": 0, "efficiency_of_an_ideal_solar_cell_0.5_μm_thick_by_direct_absorption_percent": 0.0}, "structure": {"cell": {"a": 5.693, "b": 8.876, "c": 6.605, "beta": 114.44}, "sites": [["C", "2e", 0.2244, 0.25, 0.4212], ["C", "4f", 0.2618, 0.5878, 0.7409], ["H", "2e", 0.2278, 0.25, 0.5875], ["H", "4f", 0.1773, 0.4856, 0.7735], ["H", "4f", 0.2428, 0.5881, 0.5696], ["H", "4f", 0.3239, 0.1501, 0.401], ["H", "4f", 0.4657, 0.5921, 0.8536], ["B", "2e", 0.8937, 0.25, 0.9035], ["P", "2e", 0.898, 0.25, 0.2117], ["F", "2e", 0.1502, 0.25, 0.9278], ["F", "4f", 0.2322, 0.6204, 0.2079]], "relaxed_in": "r²SCAN+rVV10", "starting_structure": "a measured one from the Crystallography Open Database"}, "ground_state": {"method": "r²SCAN+rVV10", "program": "dft", "energy_above_hull_meV_per_atom": 0, "magnetic_order": "none"}, "notes_on_the_results": {"notes": ["Every transition is moved up by 1.09 eV, which makes the least direct gap 8.22 eV, as in HSE06. The band gap in HSE06 is 7.75 eV, and without phonons nothing is absorbed between the two.", "The transition across r²SCAN+rVV10's least direct gap, at a point near k = (0.35, 0, 0.22), is allowed: its Kane energy 2|p|²/m is 1.00 eV, as a mean over polarisations.", "The polarisations' onsets lie close together: their spread, from where one reaches 1 per μm to where all do, is 0.06 eV.", "Up to 15 eV, the mean ε₂, smoothed by 0.1 eV, has peaks of 1.3 at 8.6 eV, 3.0 at 10.5 eV, 3.5 at 11.8 eV and 3.6 at 13.1 eV.", "The remaining notes are on the crystal's structure and ground state.", "Its volume ends 7% smaller than in the measured structure from which it began. The calculation leaves out thermal and zero-point expansion."]}, "run_times": {"this_property": ["HSE06 single point with band energies (34 atoms, 24 k-points, bands at 5 k-points): 15 s on 16 vCPUs (AMD EPYC).", "r²SCAN+rVV10 single point with independent-particle optics (34 atoms, 60 k-points, 30-point k-mesh for the optics, 137 bands, k·p interpolation between the k-points): 22 s on 16 vCPUs (AMD EPYC).", "r²SCAN+rVV10 single point with independent-particle optics (34 atoms, 60 k-points, 1 k-point for the optics, 61 empty bands): 15 s on 16 vCPUs (AMD EPYC).", "Together these used 14 vCPU-minutes."]}}